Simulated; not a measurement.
{"formula": "Tl2Pt2O7", "space_group": "Fd-3m", "property": "relaxed structure and formation energy", "method": {"name": "r²SCAN", "program": "dft", "known_error": "On oxides and halides in our tests, it missed measured formation enthalpies by 0.07 eV per atom and volumes by 1% on average. Its competing phases and elements may have used any of our builds. Put on one zero, their energies agreed within 0.13 meV per atom in nine of ten, but about one magnetic run in fifty ended in another state."}, "notes": ["A learned potential took the relaxation's first steps, and DFT finished it. No distortion of lower symmetry was looked for, except any that an order of spins or orbitals brings, so the crystal may be unstable against one.", "The values with spin–orbit coupling rest on a further run, with no atom moved. All the others leave it out.", "The hull is built from a list of measured and predicted phases of these elements, in the same method. Most of those were relaxed by a learned potential and then loosely by DFT, which in a few left the potential's cell as it was.", "In our tests the cohesive energies of 22 transition metals missed by 0.4 eV per atom on average, and a compound carries its elements' errors in proportion.", "Without spin–orbit coupling, which lowers free atoms of Tl, Pb, Bi and Po, the cohesive energy is too high.", "A label such as O1 counts that element's sites, in the structure's order.", "The formation energy is relative to hcp Tl, fcc Pt and O₂ molecules.", "Our list of phases has no other structure of this formula, so none was compared.", "With spin–orbit coupling a gap in r²SCAN is usually too narrow, so it needn't be nearer the real one than the gap without."], "caution": "Some of these results are doubtful; see the notes after them.", "structure": {"origin_choice": 2, "cell": {"a": 10.188}, "sites": [["Tl", "16c", 0, 0, 0], ["Pt", "16d", 0.5, 0.5, 0.5], ["O", "8a", 0.125, 0.125, 0.125], ["O", "48f", 0.4153, 0.125, 0.125]], "relaxed_in": "r²SCAN", "before_relaxation": {"source": "a calculated one from the Materials Project", "space_group": "Fd-3m", "origin_choice": 2, "cell": {"a": 10.205}, "sites": [["Tl", "16c", 0, 0, 0], ["Pt", "16d", 0.5, 0.5, 0.5], ["O", "8a", 0.125, 0.125, 0.125], ["O", "48f", 0.415, 0.125, 0.125]]}}, "values": {"formation_energy_eV_per_atom": -0.852, "energy_above_hull_meV_per_atom": 0, "cohesive_energy_eV_per_atom": 4.07, "band_gap_eV": 1.06, "gap_is_direct": true, "least_direct_gap_eV": 1.06, "density_g_per_cm3": 11.44, "volume_Å3_per_atom": 12.02, "magnetic_order": "none", "formation_energy_with_spin_orbit_eV_per_atom": -0.846, "band_gap_with_spin_orbit_eV": 0.85, "least_direct_gap_with_spin_orbit_eV": 0.85, "dimensions_of_bonding": 3, "is_polar": false, "nearest_neighbours_Å": {"Pt–O": 2.0, "Tl–O": 2.21}, "neighbours": {"Tl": "8 O (2 at 2.21 and 6 at 2.47 Å)", "Pt": "6 O at 2.00 Å [PtO₆ octahedron, angles 82 to 98°]", "O1": "4 Tl at 2.21 Å", "O2": "2 Pt at 2.00 Å (129° apart) and 2 Tl at 2.47 Å"}, "shortest_distances_of_other_pairs_Å": {"Tl–Tl": 3.6, "Tl–Pt": 3.6, "Pt–Pt": 3.6}, "lowest_mixture_of_other_formulas": [{"formula": "PtO2", "space_group": "Pnnm", "share_of_atoms": 0.545, "formation_energy_eV_per_atom": -0.625, "structure_is_from": "the Materials Project"}, {"formula": "Tl2O3", "space_group": "Ia-3", "share_of_atoms": 0.455, "formation_energy_eV_per_atom": -0.783, "structure_is_from": "the Materials Project"}], "energy_above_that_mixture_meV_per_atom": -155}, "notes_on_the_results": {"notes": ["Through its 8 O, Tl shares edges with 6 Tl and 6 Pt. Through its 6 O, Pt shares edges with 6 Tl, and corners with 6 Pt (Pt–O–Pt 129°).", "The relaxed crystal is itself among the listed phases, one from the Materials Project, and the Materials Project or the COD lists a sample in its space group.", "No moments survive from a start with parallel spins.", "The band gap is direct, at Γ.", "In our tests on compounds of Rh, Ir, Pd, Pt or Au with oxygen or a halogen, so narrow a gap in r²SCAN was typically 45 to 65% narrower than HSE06's, which may itself be too wide."]}, "run_times": {"relaxation_and_ground_state": ["The learned potential PET-MAD, first guess at the structure, which DFT may not use (22 atoms): 12 s on 4 vCPUs (Intel Xeon).", "r²SCAN single point, 3 runs (22 atoms): from 6 s (3×3×3 k-mesh) to 14 s (4×4×4 k-mesh, spin-polarised) on 4 vCPUs (AMD EPYC), summing to 31 s.", "r²SCAN relaxation (22 atoms, 4×4×4 k-mesh, 4 steps): 14 s on 4 vCPUs (AMD EPYC).", "r²SCAN single point with band energies, 2 runs (22 atoms, 4×4×4 k-mesh): 8 s (bands at 2 k-points) and 14 s (bands at 20 k-points) on 4 vCPUs (AMD EPYC).", "r²SCAN+SOC single point with band energies, 2 runs (22 atoms, 3×3×3 k-mesh): 6 s (with a search for the band edges over many further k-points) and 7 s (bands at 6 k-points) on 16 vCPUs (AMD EPYC).", "Together these used 8.7 vCPU-minutes."]}}